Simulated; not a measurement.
{"formula": "Fe2Ti3Sn(PO4)6", "space_group": "P1", "property": "refractive index and optical absorption", "method": {"name": "r²SCAN+U by independent particles, moved to HSE06's gap, without excitons, local fields, phonons or spin–orbit coupling", "program": "dft", "known_error": "We have no test on magnets, and in our tests on 54 other crystals with direct gaps over 1.2 eV, it missed the refractive index measured below the gap by 3% on average."}, "notes": ["HSE06 can hold up moments and open a false gap in a compound that is really a metal, as many with one d electron or a mixed valence are.", "The onsets share the error of HSE06's gap. In our tests on 44 magnetic insulators of 3d metals, HSE06 missed the measured gap, mostly an edge of absorption, by 0.7 eV on average, and was usually too wide.", "Coordinates of k are in the reciprocal axes of the conventional cell.", "The remaining notes are on the crystal's structure and ground state.", "In our tests on oxides, the gap in r²SCAN with a U missed measured ones by 0.5 eV on average, and was about as often too wide as too narrow.", "r²SCAN+U can choose the wrong magnetic order, or give one to a crystal that really has none.", "With a U, an order of the d orbitals can distort a crystal far more than it really does."], "caution": "Some of these results are doubtful; see the notes after them.", "values": {"refractive_index_at_long_wavelengths": 1.85, "electronic_permittivity": 3.42, "refractive_index_at_589_nm": 1.72, "refractive_index_at_589_nm_by_polarisation": {"at 35° from c": 1.63, "at 55° from a": 1.76, "at 57° from c": 1.77}, "birefringence_at_long_wavelengths": 0.272, "birefringence_at_589_nm": 0.135, "abbe_number": null, "onset_of_direct_absorption_at_1_per_μm_eV": 1.42, "onset_above_band_gap_eV": 0.01, "onset_of_direct_absorption_at_10_per_μm_eV": 1.42, "direct_absorption_at_589_nm_per_μm": 0, "efficiency_of_an_ideal_solar_cell_0.5_μm_thick_by_direct_absorption_percent": 13.3}, "structure": {"cell": {"a": 8.495, "b": 8.571, "c": 8.576, "alpha": 60.71, "beta": 60.97, "gamma": 60.93}, "sites": [["Fe", "1a", 0, 0, 0], ["Fe", "1a", 0.4957, 0.4971, 0.4975], ["Ti", "1a", 0.146, 0.1478, 0.1482], ["Ti", "1a", 0.3591, 0.3586, 0.358], ["Ti", "1a", 0.8587, 0.8588, 0.8596], ["Sn", "1a", 0.6447, 0.6452, 0.6457], ["P", "1a", 0.0486, 0.4544, 0.7582], ["P", "1a", 0.2539, 0.9585, 0.5453], ["P", "1a", 0.4513, 0.7589, 0.0461], ["P", "1a", 0.5465, 0.2538, 0.9601], ["P", "1a", 0.7584, 0.0468, 0.4531], ["P", "1a", 0.9564, 0.5438, 0.2553], ["O", "1a", 0.0032, 0.6106, 0.8228], ["O", "1a", 0.004, 0.3824, 0.1912], ["O", "1a", 0.0687, 0.2596, 0.917], ["O", "1a", 0.0957, 0.9399, 0.7375], ["O", "1a", 0.1057, 0.5036, 0.3291], ["O", "1a", 0.1894, 0.0059, 0.3833], ["O", "1a", 0.241, 0.4424, 0.5954], ["O", "1a", 0.2537, 0.9171, 0.0662], ["O", "1a", 0.3265, 0.1078, 0.5054], ["O", "1a", 0.3849, 0.1876, 0.0075], ["O", "1a", 0.4127, 0.7611, 0.555], ["O", "1a", 0.4409, 0.5952, 0.2355], ["O", "1a", 0.4822, 0.7015, 0.8871], ["O", "1a", 0.506, 0.3257, 0.109], ["O", "1a", 0.5542, 0.413, 0.7636], ["O", "1a", 0.5963, 0.2381, 0.4381], ["O", "1a", 0.6067, 0.8268, 0.002], ["O", "1a", 0.7008, 0.8877, 0.4823], ["O", "1a", 0.7409, 0.0957, 0.9429], ["O", "1a", 0.7577, 0.5524, 0.4144], ["O", "1a", 0.8235, 0.0025, 0.6095], ["O", "1a", 0.8903, 0.4833, 0.6983], ["O", "1a", 0.9174, 0.0679, 0.2578], ["O", "1a", 0.9398, 0.7354, 0.0967]], "relaxed_in": "r²SCAN+U (U = 2.5 eV on Fe and 1.4 eV on Ti)", "starting_structure": "a calculated one from the Materials Project"}, "ground_state": {"method": "r²SCAN+U", "program": "dft", "energy_above_hull_meV_per_atom": 30, "magnetic_order": "ferrimagnetic", "kind_of_order_is_decided_in_this_method": false}, "notes_on_the_results": {"notes": ["Every transition is moved up by 0.81 eV, which makes the least direct gap 1.42 eV, as in HSE06. That is also its band gap, to within 0.02 eV.", "The transition across r²SCAN+U's least direct gap, at a point near k = (0.26, 0.32, 0.3), is weak: its Kane energy 2|p|²/m is 0.05 eV, as a mean over polarisations. No transition at that point up to 3.0 eV higher has a mean Kane energy of 1 eV. But absorption is strong just above that gap, so the transition across the least direct gap doesn't describe the edge.", "The polarisations' onsets lie close together: their spread, from where one reaches 1 per μm to where all do, is 0.02 eV.", "Up to 8 eV, the mean ε₂, smoothed by 0.1 eV, has peaks of 0.60 at 2.7 eV, 1.2 at 5.1 eV and 1.7 at 6.3 eV.", "The mean index rises by 0.2723 from 656 to 486 nm, for an Abbe number of 2.7, which doesn't count, since the crystal absorbs at or near those wavelengths.", "Sunlight (AM1.5G) offers 32.3 mA/cm² above the band gap of 1.41 eV, of which a film 500 nm thick on a mirror, with no reflection at its front, absorbs 13.2. With only the radiative loss of a perfect absorber with that gap, a film's efficiency would be 13.3%. That is as uncertain as the absorption near the edge.", "The shift exceeds the gap that it corrects, so the strength of the absorption near the edge is uncertain. Where that absorption is strong, the index is uncertain too, even at long wavelengths. In a magnet one shift for all transitions is crude, and those within an ion's own shell, which colour many such crystals, are missing.", "The remaining notes are on the crystal's structure and ground state.", "The crystal's structure is within 0.1 Å of space group R3.", "The crystal's relaxation began in space group R3 with 36 atoms in the primitive cell, and didn't keep that symmetry.", "The magnetic order is undecided, since the lowest states are too close to rank with confidence."]}, "run_times": {"this_property": ["HSE06 single point with band energies (36 atoms, 3×3×3 k-mesh, bands at 9 k-points, spin-polarised): 3.2 min on 32 vCPUs (AMD EPYC).", "r²SCAN+U single point with independent-particle optics (36 atoms, 144 k-points, 36-point k-mesh for the optics, 256 bands, k·p interpolation between the k-points, spin-polarised): 7.7 min on 16 vCPUs (AMD EPYC).", "r²SCAN+U single point with independent-particle optics (36 atoms, 144 k-points, 1 k-point for the optics, 70 empty bands, spin-polarised): 16 min on 16 vCPUs (AMD EPYC).", "Together these used 7.9 vCPU-hours."]}}